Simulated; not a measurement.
{"formula": "Ni2PdPt2", "space_group": "C2/m", "property": "magnetocrystalline anisotropy and orbital moments", "method": {"name": "r²SCAN with spin–orbit coupling, in the projected form, by second variation, summed by tetrahedra, without the spins' canting", "program": "dft", "known_error": "On 20 ferromagnetic metals in our tests, given their measured structures and orders, it had the measured easy direction for 16 and the anisotropy constant within a factor of two for 10, but another order can reverse its sign. r²SCAN has no unique form for spins that can tilt. On 60 random magnets with small cells, in the DFT code but with smearing, older PAW data and coarser k-meshes, the spin–orbit part in its multicollinear form, which we trust less, differed from the projected form's by a median of 21%, and had the other sign for 6."}, "notes": ["The anisotropy field is 2K/M, the magnetic hardness is √(K/μ₀M²), and the bound on the energy product is for a coercivity as large as that field.", "With so heavy an element, second variation can be a third off a self-consistent result.", "The anisotropy is for 0 K, and includes the dipolar energy. We haven't tested the orbital moments against measurements.", "The remaining notes are on the crystal's structure and ground state.", "r²SCAN can give a metal moments that are too large, or that the real one lacks, and can choose the wrong order."], "structure": {"cell": {"a": 8.413, "b": 3.803, "c": 5.856, "beta": 133.52}, "sites": [["Ni", "4i", 0.4069, 0, 0.2117], ["Pd", "2a", 0, 0, 0], ["Pt", "4i", 0.2004, 0, 0.6156]], "relaxed_in": "r²SCAN", "starting_structure": "a calculated one from the Alexandria database"}, "values": {"anisotropy_constant_MJ_per_m3": 4.85, "anisotropy_energy_meV_per_magnetic_atom": 1.0, "easy_axis": "[0.51 0 1]", "hard_axis": "[1 0 −0.13]", "direction_is_clear_of_the_k_point_error": true, "anisotropy_field_T": 25, "magnetic_hardness_parameter": 5.04, "bound_on_the_energy_product_kJ_per_m3": 48, "spin_magnetisation_T": 0.49, "orbital_moments_μB": {"spins along [0.51 0 1]": {"Ni": 0.018, "Pd": 0.015, "Pt": 0.109}, "spins along b": {"Ni": 0.03, "Pd": 0.002, "Pt": 0.112}}}, "ground_state": {"method": "r²SCAN", "program": "dft", "energy_above_hull_meV_per_atom": 49, "magnetic_order": "ferromagnetic"}, "notes_on_the_results": {"notes": ["Spin–orbit coupling is added to the collinear state by second variation. In r²SCAN the spin moments within atomic spheres are Ni 1.01, Pd 0.29, Pt 0.37 μB. The magnetic atoms are taken to be those of Ni.", "The easiest direction is [0.51 0 1]. Spins along b cost 1.03 meV per magnetic atom more, and along [1 0 −0.13], the hardest, 1.46. The barrier between the first two is K = 4.85 MJ/m³, to within about 0.35 from the k-points and how they are summed.", "In meV per magnetic atom, the energy along b less that along [0.51 0 1] is made of +0.88 from spin–orbit coupling in second variation with smearing, +0.15 from removing the smearing and +0.00 from the dipolar fields between the atoms (without a sample's shape). Half the change in each element's spin–orbit energy is Ni −0.28, Pd −0.09, Pt +1.00. That splits what two elements cause together equally between them, and would add up to the first part if second order were exact.", "Orbital moments are means over a site's atoms, projected on orthogonalised (Löwdin) atomic orbitals, in second variation, and positive where parallel to the atom's spin.", "The dipolar part is summed over the spin density of the run without spin–orbit coupling. It leaves out each atom's field on itself, taking an atom to be all the points that lie nearest to it.", "In its projected form, r²SCAN sees the spin density only along the direction that is being tested, so a tilt of the spins away from that direction has no exchange field. Symmetry lets the spins cant when they lie along some of these directions. The projected form leaves out the energy of that canting, which can exceed the whole anisotropy, and reverse its sign.", "The finest k-mesh has 16,200 points. The directions' energies are summed on it by tetrahedra, which have no smearing but converge more slowly with the k-mesh. The density, the spin and orbital moments and the elements' shares have a Gaussian smearing of 0.1 eV. The PAW data and the cutoff, of 627 eV, are the defaults of the DFT code."]}, "run_times": {"this_property": ["r²SCAN single point (5 atoms, 600 k-points, spin-polarised): 34 s on 4 vCPUs (Intel Xeon).", "NumPy and SciPy, dipolar sum over the spin density: 2 s on 4 vCPUs (Intel Xeon).", "r²SCAN single point with force-theorem magnetic anisotropy, continued from the converged state, 2 runs (5 atoms, 600 k-points, spin-polarised): 5.5 min (4,800-point k-mesh for the non-self-consistent bands) and 14 min (16,200-point k-mesh for the non-self-consistent bands) on 4 vCPUs (Intel Xeon).", "Together these used 82 vCPU-minutes."]}}